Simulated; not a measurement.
{"step": "CH2NH2* → CHNH2* + H*", "face": "NiSi₂(111)", "about": "Part of a network of reactions for the thermal atomic layer deposition of NiSi2 on itself. The slab was cut from the crystal at rev-vdW-DF2's lattice (a = 5.437 Å), and is 10.9 Å thick, with its lowest 50% of atoms held and Si outermost. In rev-vdW-DF2 it had the lowest surface energy of 18 endings of 9 low-index faces that aren't polar, each in its smallest cell, at chemical potentials midway between those of the film's equilibria with its two neighbouring solids. In rev-vdW-DF2's tests of this slab with Cl, CO and an adatom, a finer k-mesh than the energies' moved an energy of adsorption by up to 0.02 eV (2.5%), a wider cell (where the site was the same) by 0.009 eV (1.1%), and more held layers by 0.01 eV (1.2%), where the percentages are of those energies' mean size.", "method": "Plane-wave PAW DFT in our DFT code. rev-vdW-DF2 made the structures and vibrations, from starts that learned potentials proposed, and r²SCAN+rVV10, optB88-vdW and RPBE are single points on those structures. optB88-vdW is close kin to rev-vdW-DF2, so their agreement shows little, and RPBE has no dispersion, so it binds large fragments too weakly. A star marks what is adsorbed. Each fragment is alone in its cell on a clean face, where a film that grows is crowded and rough. Energies are electronic, with no zero-point energy unless they say so. The slab is Ni36Si72, with its lowest 54 atoms held, in a cell of 1.15 nm² by 27.5 Å, with a dipole correction. Its k-mesh is 2×2 shifted for structures and 3×3 shifted for energies, which are extrapolated from a Gaussian smearing of 0.2 eV. Each energy had a search for lower electronic states. rev-vdW-DF2's also tested for a magnet, and the other methods have spin only where it found one. Wavenumbers are with the slab held still, so by the reduced mass the stretch of a bond to one of its atoms is too low, by up to about half where that atom is much the lighter. Reactants and products are each at their lowest found, and apart, from runs that aren't among those timed here. Atoms count as bonded within 1.22 times the sum of their covalent radii plus 0.1 Å, and hollows of different stacking aren't told apart.", "search": "The learned potential PET-MAD began 18 scans and 40 guesses with the bonds half made, and refined the lowest, which it also tried at 24 other places. Another learned potential climbed from 32 copies of the lowest tops. DFT tried 4 of the lowest paths, and a lower one may exist. Moves between sites and conformers are taken to be faster than the step. One calculator jumped between all these structures, which is the likely cause of any warning on its trajectory's energy.", "known_errors": ["Against 15 barriers of small molecules on Ru, Rh, Ir and NiAl, derived from measurements (three are those of functionals that match molecular beams, one of them RPBE), the mean absolute error was 0.41 eV (46% of the mean size) in rev-vdW-DF2, 0.50 (55%) in r²SCAN+rVV10, 0.35 (39%) in optB88-vdW and 0.16 (18%) in RPBE. On average rev-vdW-DF2 put the 7 from the gas 0.56 eV (77%) too low, the 5 splittings on the surface 0.29 eV (31%) too low and the 3 recombinations 0.28 eV (22%) too high. In rev-vdW-DF2, 29 differences between them of over 0.2 eV (0.87 on average) were 58% off, and 86% had the right sign. So rev-vdW-DF2 missed our pass mark (0.2 eV and 25%, with differences under 50% off and 85% right in sign). RPBE met it. Trends between faces are barely tested. No measured case had a halogen, a precursor or a large ligand, or was on Mo or a silicide.", "A random 162 steps were searched again on PET-MAD alone, about three times as hard and from another seed. In rev-vdW-DF2 its top was over 0.1 eV lower (about 14% of a typical barrier) in 24, and that much higher in 11. Only 10 of the lower ones were converged saddles that lead to the products, and those were at most 0.5 eV lower.", "As a test of the program alone, VASP made r²SCAN+rVV10 single points on the same structures for 1099 steps of smaller fragments without spin. Its barriers differed from our DFT code's by a mean 0.004 eV (0.6% of their mean size), and by at most 0.03."], "outcome": "The top is a saddle that was converged on DFT's forces, with a negative curvature along its mode. DFT relaxations from its two sides gave the structures before and after it. Those could stop at 0.05 eV/Å, so either may be a shelf and no true minimum.", "top_above_the_reactants_eV": {"rev-vdW-DF2": 1.28, "r²SCAN+rVV10": 1.4, "optB88-vdW": 1.3, "RPBE": 1.36, "range": "0.12 eV, 9% of their mean size (0.12 eV without RPBE)"}, "reaction_energy_eV": {"rev-vdW-DF2": 0.63, "r²SCAN+rVV10": 0.59, "optB88-vdW": 0.63, "RPBE": 0.71, "range": "0.12 eV, 19% of their mean size (0.04 eV without RPBE)", "signs": "agree"}, "rates": {"about": "By transition-state theory, at kT/h over the highest in free energy of the top and the two sides, with no tunnelling, diffusion or count of equivalent paths. Where two fragments meet, a constant is per site, and is to be multiplied by both coverages. The adsorbate's atoms vibrate harmonically on a rigid slab, with imaginary modes and those under 50 cm⁻¹ raised to that, which understates the entropy of what is loosely bound.", "°C": [200, 300, 400], "forward": {"rev-vdW-DF2_zero_point_change_to_the_top_eV": -0.17, "rev-vdW-DF2_prefactor_over_the_top_at_300_°C_per_s": "3.5e+12", "log10_rate_constant_per_s": {"rev-vdW-DF2": [0.6, 2.7, 4.3], "r²SCAN+rVV10": [-0.6, 1.7, 3.4], "optB88-vdW": [0.5, 2.6, 4.2], "RPBE": [-0.3, 2.0, 3.7], "range": [1.2, 1.0, 0.9], "range_without_RPBE": [1.2, 1.0, 0.9]}}, "backward": {"rev-vdW-DF2_zero_point_change_to_the_top_eV": -0.06, "rev-vdW-DF2_prefactor_over_the_top_at_300_°C_per_s": "4.2e+12", "log10_rate_constant_per_s": {"rev-vdW-DF2": [6.3, 7.4, 8.2], "r²SCAN+rVV10": [4.7, 6.1, 7.1], "optB88-vdW": [6.1, 7.3, 8.1], "RPBE": [6.3, 7.4, 8.2], "range": [1.6, 1.3, 1.1], "range_without_RPBE": [1.6, 1.3, 1.1]}}}, "in_rev-vdW-DF2": {"apart": {"CH2NH2*": "C to 1 Si", "CHNH2*": "C to 1 Si", "H*": "H to 1 Si"}, "along_the_path": {"before": {"eV_against_the_top_on_the_structures_mesh": -1.17, "parting_C1–H2_Å": 1.11, "bonded": "C to 1 Si"}, "top": {"eV_against_the_top_on_the_structures_mesh": 0.0, "parting_C1–H2_Å": 1.79, "bonded": "C to 1 Si; H to 1 Si"}, "after": {"eV_against_the_top_on_the_structures_mesh": -0.73, "parting_C1–H2_Å": 3.2, "bonded": "C to 1 Si; H to 1 Si"}}, "at_the_top": {"bonds_to_the_slab_Å": {"C1–Si(s)": [1.93], "H2–Si(s)": [1.65]}, "own_bonds_Å": {"C1–H3": 1.1, "C1–N4": 1.34, "N4–H5": 1.02, "N4–H6": 1.02}, "bader_charge_e": -0.73, "bader_charges_e": {"C1": -0.08, "H2": -0.4, "H3": 0.07, "N4": -1.12, "H5": 0.41, "H6": 0.4}, "work_function_eV": {"clean": 4.74, "with_it": 3.86}, "largest_move_of_a_slab_atom_Å": 0.22, "wavenumbers_cm-1": "744i 85 117 273 308 420 484 547 731 897 1031 1245 1313 1337 1584 3016 3350 3520", "structure_Å": "C1 0.00 0.00 1.81; H2 0.82 1.52 1.34; H3 0.95 -0.25 2.30; N4 -1.03 0.21 2.64; H5 -1.96 0.40 2.25; H6 -0.90 0.36 3.64; Si(s) -0.29 -0.70 0.04; Si(s) 1.47 2.36 0.07"}}, "run_times": ["a search for a fragment's poses with the learned potential PET-MAD (114 atoms): 273 s on 16 vCPUs (Intel Xeon).", "a search for a step's saddles with the learned potential PET-MAD (114 atoms): 1,333 s on 16 vCPUs (AMD EPYC).", "rev-vdW-DF2 search for a saddle and its ends in our DFT code, with the learned potential PET-MAD choosing the steps, 2 runs (114 atoms): 422 to 980 s each on 16 vCPUs (AMD EPYC).", "rev-vdW-DF2 relaxation of a slab in our DFT code (108 atoms): 33 s on 16 vCPUs (AMD EPYC).", "rev-vdW-DF2 single point on a slab in our DFT code, with a search for lower electronic states, 3 runs (108 to 114 atoms): 26 to 316 s each on 16 vCPUs (AMD EPYC).", "r²SCAN+rVV10 single point on a slab in our DFT code, with a search for lower electronic states, 2 runs (108 to 114 atoms): 128 to 145 s each on 16 vCPUs (AMD EPYC).", "optB88-vdW single point on a slab in our DFT code, with a search for lower electronic states, 2 runs (108 to 114 atoms): 47 to 56 s each on 16 vCPUs (AMD EPYC).", "RPBE single point on a slab in our DFT code, with a search for lower electronic states, 2 runs (108 to 114 atoms): 45 to 83 s each on 16 vCPUs (AMD EPYC).", "searches for saddles and their ends with a learned potential, and not DFT (114 atoms): 18 s on one shared H100.", "rev-vdW-DF2 force constants of an adsorbate by finite differences in our DFT code (114 atoms): 458 s on 16 vCPUs (AMD EPYC)."]}